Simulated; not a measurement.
{"formula": "Sc2RhPtGa4", "space_group": "Amm2", "property": "optical response and colour of a metal", "method": {"name": "r²SCAN", "program": "dft", "known_error": "In our tests on 21 metals, its reflectance near 633 nm missed the measured one by 4 percentage points in the median, but by 19 to 28 in copper, TiN and AuAl₂, and in an earlier test by 38 in VN."}, "notes": ["The spectrum is that of independent particles, without local fields or spin–orbit coupling. The free electrons' damping isn't calculated, but taken as 0.1 eV. The transitions between bands are smeared by 0.1 eV, and their lifetimes, which would smooth peaks and dips, are left out.", "A reflectance is a flat surface's at normal incidence, and the colour is that of its mirror reflection in daylight. They and ε are means over polarisations. The film is free-standing and has that mean ε, and the sunlight is AM1.5G. The sphere is far smaller than the wavelength, and a value for a range is a mean over photon energy.", "The lowest plasmon is taken as the first energy at which ε₁ rises through zero with an ε₂ under 2, or under 5 if that zero is sharp. The strongest peak of energy loss can lie far higher. Over 8 eV ε₁ often grazes zero, so the plasmon can be many eV wide, and another zero could have counted. Its energy hasn't been tested against measurement."], "values": {"unscreened_plasma_energy_of_free_electrons_eV": 4.58, "least_unscreened_plasma_energy_over_polarisations_eV": 4.07, "polarisation_of_plasmon_and_onset": "along b", "lowest_plasmon_eV": 14.56, "interband_onset_eV": null, "reflectance_percent": {"450 nm": 49, "550 nm": 49, "633 nm": 55, "650 nm": 56}, "permittivity_at_633_nm": {"ε1": -2.3, "ε2": 18}, "interband_ε2": {"0.5 eV": 47, "0.75 eV": 30, "1 eV": 23, "1.25 eV": 19, "1.5 eV": 24, "2 eV": 17, "3 eV": 12, "5 eV": 9.0}, "plasmonic_quality_−ε1/ε2_at_633_nm": 0.13, "colour_CIELAB": {"L*": 76, "a*": 5, "b*": 2, "C*": 6}, "sunlight_absorbed_by_an_opaque_piece_percent": 43, "daylight_through_a_10_nm_film_percent": 29, "width_of_hyperbolic_range_eV": 0.0, "absorption_of_a_small_sphere_in_water_um2_per_um3": {"400 to 700 nm": 17, "700 to 1350 nm": 6.0}, "mean_interband_ε2_from_800_to_2500_nm": 26}, "structure": {"cell": {"a": 6.54, "b": 4.208, "c": 9.711}, "sites": [["Sc", "2a", 0, 0, 0], ["Sc", "2b", 0.5, 0, 0.1654], ["Rh", "2a", 0, 0, 0.2844], ["Pt", "2b", 0.5, 0, 0.8774], ["Ga", "4c", 0.1971, 0, 0.7109], ["Ga", "4c", 0.2972, 0, 0.4501]], "relaxed_in": "r²SCAN", "starting_structure": "a calculated one from the Open Quantum Materials Database"}, "ground_state": {"method": "r²SCAN", "program": "dft", "energy_above_hull_meV_per_atom": 18, "magnetic_order": "none"}, "notes_on_the_results": {"notes": ["The free electrons' plasma energy is 4.58 eV (4.1 along a, 5.2 along b and 4.4 along c). The plasmon is given for light polarised along b, where the crystal conducts best. That polarisation's ε₁ first rises through zero at 2.34 eV, but with an ε₂ of 9.1 that is too damped to count as a plasmon. The lowest zero that is sharp, or has little loss, is the plasmon at 14.56 eV.", "For light polarised along b, the ε₂ of the transitions between bands is already over 1 at 0.3 eV, the lowest energy that is looked at, so no onset is given. A clear window, in which it stays under 1 just above the plasmon, is looked for only where the plasmon lies under 5 eV.", "At 633 nm, by axis, ε is −2.2 + 21i along a, −6.2 + 15i along b and 1.6 + 18i along c. Depending on the polarisation, it reflects 56% along a, 59% along b and 51% along c, a contrast of 8 points.", "The absorption of a small sphere of it in water has no strong, clear peak between 0.5 and 5 eV, but rises to 57 μm² per μm³ by 5 eV. The sphere's plasmon needs ε₁ near −3.5 and a small ε₂.", "From 2.58 eV to 4.95 eV, ε₁ is negative for one polarisation and positive for another, and that is the widest of several such stretches. But to count as hyperbolic it has to be larger in size than ε₂ in both, and no such range is 0.05 eV wide. Within that stretch it comes nearest at 3.08 eV, where ε is −2.5 + 15i along a, 4.0 + 8.4i along b and −3.1 + 13i along c."]}, "run_times": {"this_property": ["r²SCAN single point with independent-particle optics (8 atoms, 480 k-points, 240-point k-mesh for the optics, 117 bands, k·p interpolation between the k-points): 72 s on 4 vCPUs (AMD EPYC)."]}}